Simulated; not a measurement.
{"formula": "AgMnBr4", "space_group": "C2/m", "property": "magnetic ground state among collinear orders", "method": {"name": "r²SCAN+U+rVV10 (U = 1.7 eV on Mn)", "program": "dft", "known_error": "On oxides and halides with a U in our tests, it told rightly whether a magnet has a net moment or is an antiferromagnet in 158 of 184, missed measured ordered moments by 0.3 μB on average, and gave an order to 10 of 11 that really have none. Its competing phases and elements may have used any of our builds. Put on one zero, their energies agreed within 0.13 meV per atom in nine of ten, but about one magnetic run in fifty ended in another state."}, "notes": ["The moments are spins alone, and a site's is that within a sphere whose radius is about 0.4 of its atom's shortest bond.", "A label such as Br2 counts that element's sites, in the structure's order.", "The polarisation is averaged over about 0.1 eV.", "Moments that are too large can reverse the polarisation's sign, as they do in iron."], "caution": "Some of these results are doubtful; see the notes after them.", "values": {"magnetic_order": "ferrimagnetic", "kind_of_order_is_decided_in_this_method": true, "net_moment_μB_per_formula_unit": 4.01, "magnetisation_T": 0.29, "site_moments_μB": {"Ag": -0.25, "Mn": 4.46, "Br2": -0.18}, "spin_polarisation_at_fermi_level_percent": 88, "list_of_orders": [{"order": "parallel spins on Mn with Ag opposed", "energy_meV_per_magnetic_atom": 0}, {"order": "spins opposed in none of the Mn–Mn pairs at 3.78 Å, all at 7.04 Å and none at 7.09 Å", "energy_meV_per_magnetic_atom": 5.8}, {"order": "spins opposed in none of the Mn–Mn pairs at 3.78 Å, none at 7.04 Å and half at 7.09 Å", "energy_meV_per_magnetic_atom": 9.0}, {"order": "spins opposed in none of the Mn–Mn pairs at 3.78 Å, all at 7.04 Å and half at 7.09 Å", "energy_meV_per_magnetic_atom": 13.0}, {"order": "spins opposed in all of the Mn–Mn pairs at 3.78 Å, none at 7.04 Å and half at 7.09 Å", "energy_meV_per_magnetic_atom": 30}]}, "structure": {"cell": {"a": 13.664, "b": 3.774, "c": 7.039, "beta": 117.27}, "sites": [["Ag", "2a", 0, 0, 0], ["Mn", "2d", 0, 0.5, 0.5], ["Br", "4i", 0.1294, 0, 0.4842], ["Br", "4i", 0.3789, 0, 0.0548]], "relaxed_in": "r²SCAN+U+rVV10 (U = 1.7 eV on Mn)", "starting_structure": "a calculated one, made by putting other elements into a structure from the Materials Project or the Crystallography Open Database and relaxing it with the learned potential PET-OMat"}, "ground_state": {"method": "r²SCAN+U+rVV10", "program": "dft", "energy_above_hull_meV_per_atom": 25}, "notes_on_the_results": {"notes": ["By their coarse meshes of k-points, the list's energies can be several meV off.", "The crystal's relaxation began in space group P2_1/c with 12 atoms in the primitive cell, and ended within 0.03 Å of the higher symmetry of space group C2/m.", "This is the lowest state found from 24 collinear starts. The list's distances and energies, per Mn, are from rougher runs with fewer k-points, on the structure relaxed from parallel spins. With the two compared states relaxed and with the full k-points, the best other state whose large spins aren't parallel lies 4.8 meV per Mn higher. The list leaves out further states, from +16.2 up.", "The electrons with a U may settle in several states, and this is the lowest that a search found in this cell.", "The minority spin has a gap of 3.38 eV, with the Fermi level within 0.05 eV of its lower edge.", "The crystal comes out as a metal with its U, which suits insulators: a U favours moments, and an order of charges or orbitals that would open a gap can be missed."]}}